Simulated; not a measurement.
{"formula": "C12H6N2S4", "space_group": "P2_1/c", "property": "effective masses", "method": {"name": "r²SCAN+rVV10 without spin–orbit coupling or phonons, as the bare bands' conductivity masses, averaged over each edge's carriers at 300 K", "program": "The DFT code and BoltzTraP2 26.3.1", "known_error": "We have no test on crystals of molecules or on bands as narrow as its electrons', whose masses depend strongly on the functional, and whose real carriers often hop as small polarons."}, "notes": ["A carrier's mass is the harmonic mean over directions.", "The distance to the next band is the least at one k-point, among the states within 0.1 eV of the edge.", "Coordinates of k are in the reciprocal axes of the conventional cell."], "caution": "The crystal's structure or ground state is in some doubt; see the notes after the results.", "structure": {"cell": {"a": 5.974, "b": 8.31, "c": 13.195, "beta": 114.46}, "sites": [["C", "4e", 0.0654, 0.1335, 0.3272], ["C", "4e", 0.0935, 0.5142, 0.8838], ["C", "4e", 0.2334, 0.1528, 0.2823], ["C", "4e", 0.285, 0.6056, 0.8823], ["C", "4e", 0.367, 0.7393, 0.43], ["C", "4e", 0.4225, 0.0174, 0.026], ["H", "4e", 0.0243, 0.0544, 0.5772], ["H", "4e", 0.0738, 0.722, 0.1808], ["H", "4e", 0.2538, 0.2519, 0.234], ["N", "4e", 0.4522, 0.159, 0.0796], ["S", "4e", 0.2232, 0.6414, 0.5057], ["S", "4e", 0.4267, 0.5087, 0.8086]], "relaxed_in": "r²SCAN+rVV10", "starting_structure": "a measured one from the Crystallography Open Database"}, "values": {"electron_mass_mₑ": 7.9, "electron_masses_by_direction_mₑ": {"along b": 4.5, "at 11° from a": 8.7, "at 11° from the normal to the ab plane": 22}, "electron_density_of_states_mass_mₑ": 8.6, "effective_density_of_conduction_states_at_300_K_per_cm3": 6.3e+20, "conduction_bottom_at": "near k = (0.29, 0, −0.59)", "distance_to_the_next_conduction_band_eV": 0.0, "hole_mass_mₑ": 2.0, "hole_masses_by_direction_mₑ": {"at 27° from [101]": 1.2, "along b": 1.6, "at 17° from [10−1]": 36}, "hole_density_of_states_mass_mₑ": 3.2, "effective_density_of_valence_states_at_300_K_per_cm3": 1.4e+20, "valence_top_at": "Γ", "distance_to_the_next_valence_band_eV": 0.13}, "ground_state": {"method": "r²SCAN+rVV10", "program": "dft", "energy_above_hull_meV_per_atom": 269, "magnetic_order": "none"}, "notes_on_the_results": {"notes": ["The remaining notes are on the crystal's structure and ground state.", "In our tests on crystals of molecules, so narrow a gap in r²SCAN+rVV10 was typically 25 to 40% narrower than HSE06's, which may itself be too narrow."]}, "run_times": {"this_property": ["r²SCAN+rVV10 single point with band energies, 6 runs (48 atoms, 16 k-points): from 7 s (bands at 2 k-points) to 49 s (bands at 320 k-points) on 16 vCPUs (AMD EPYC), summing to 3.1 min.", "BoltzTraP2, band interpolation and Boltzmann transport (48 atoms, 4 bands, 492 irreducible k-points): 4 s on 4 vCPUs (AMD EPYC).", "Together these used 49 vCPU-minutes."]}}